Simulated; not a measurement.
{"formula": "Ag2NiVS4", "space_group": "P-42m", "property": "phonon spectrum", "method": {"name": "harmonic phonons by finite displacements in r²SCAN", "program": "Our DFT code for the forces and phonopy 4.13 for the interpolation, with our own scripts for the force constants and sums", "known_error": "In our tests of r²SCAN, 11 of 136 crystals with a measured structure had an imaginary mode, and in 7 crystals whose lowest mode was at 20i to 73i cm⁻¹, VASP's lay within 9 cm⁻¹ of it."}, "notes": ["The force constants are from frozen waves at 4 distinct wavevectors, on a superlattice that is at least 16 Å across.", "In its magnetic state the force constants repeat in a cell 2 times the primitive one, in which modes are counted.", "The modes are counted in a larger cell than the crystal's primitive one, and each wave holds several of the crystal's own. So Γ, the zone's boundary and a wave that doubles the cell are here the larger cell's, and no frequency counts as the crystal's value at one of those.", "A negative frequency is an imaginary one.", "Wavevectors q are in the reciprocal axes of the conventional cell.", "The remaining notes are on the crystal's structure and ground state.", "r²SCAN's large moments can open a gap in a chalcogenide or pnictide of Fe, Co or Ni that is really a metal, as FeSe is, though a real gap may also be over twice as wide.", "r²SCAN can choose the wrong magnetic order, or give one to a crystal that really has none."], "caution": "Some of these results are doubtful; see the notes after them.", "values": {"has_imaginary_modes": true, "most_imaginary_frequency_cm-1": -45, "most_imaginary_at": "q = (0, 0, 1/2), in the larger cell", "highest_frequency_cm-1": 437, "dispersion_in_the_larger_cell_cm-1": {"(ζ, 0, 0)": {"ζ = 0": [-19, 0, 0, 0, 30, 30, 38, 59, 59, 66, 88, 95, 95, 109, 110, 126, 126, 144, 163, 163, 165, 165, 174, 184, 220, 226, 253, 253, 263, 266, 266, 271, 297, 297, 308, 313, 313, 319, 319, 327, 363, 382, 410, 410, 410, 422, 422, 433], "ζ = 1/4*": [-20, 16, 20, 26, 36, 41, 45, 58, 65, 66, 75, 96, 99, 110, 114, 119, 125, 147, 160, 161, 165, 168, 174, 183, 214, 226, 252, 254, 264, 264, 265, 271, 297, 297, 307, 312, 312, 317, 319, 328, 363, 381, 409, 410, 410, 421, 423, 433], "ζ = 1/2": [-22, 23, 24, 26, 41, 46, 54, 55, 64, 64, 89, 96, 100, 105, 111, 118, 125, 150, 156, 157, 167, 171, 174, 181, 208, 226, 253, 255, 263, 264, 265, 270, 297, 297, 307, 312, 313, 315, 318, 329, 364, 381, 409, 410, 410, 422, 424, 433]}, "(ζ, ζ, 0)": {"ζ = 0": [-19, 0, 0, 0, 30, 30, 38, 59, 59, 66, 88, 95, 95, 109, 110, 126, 126, 144, 163, 163, 165, 165, 174, 184, 220, 226, 253, 253, 263, 266, 266, 271, 297, 297, 308, 313, 313, 319, 319, 327, 363, 382, 410, 410, 410, 422, 422, 433], "ζ = 1/4*": [-30, 29, 30, 33, 38, 45, 52, 60, 66, 66, 75, 80, 110, 111, 115, 115, 123, 148, 156, 162, 168, 169, 172, 181, 210, 226, 253, 254, 263, 263, 265, 272, 296, 296, 306, 311, 313, 316, 319, 329, 364, 381, 408, 409, 412, 421, 424, 434], "ζ = 1/2": [-45, 20, 29, 29, 44, 52, 52, 70, 70, 70, 87, 87, 89, 112, 116, 116, 118, 150, 150, 157, 170, 175, 175, 179, 196, 226, 255, 255, 263, 264, 264, 272, 296, 296, 304, 312, 312, 312, 318, 331, 364, 382, 407, 407, 414, 425, 425, 437]}, "(0, 0, ζ)": {"ζ = 0": [-19, 0, 0, 0, 30, 30, 38, 59, 59, 66, 88, 95, 95, 109, 110, 126, 126, 144, 163, 163, 165, 165, 174, 184, 220, 226, 253, 253, 263, 266, 266, 271, 297, 297, 308, 313, 313, 319, 319, 327, 363, 382, 410, 410, 410, 422, 422, 433], "ζ = 1/4*": [16, 21, 21, 29, 42, 42, 56, 59, 63, 63, 88, 92, 92, 110, 123, 123, 130, 140, 157, 157, 170, 170, 176, 199, 202, 222, 255, 255, 262, 266, 266, 268, 297, 297, 308, 311, 313, 313, 320, 329, 364, 381, 409, 409, 415, 424, 424, 435], "ζ = 1/2": [-45, 20, 29, 29, 44, 52, 52, 70, 70, 70, 87, 87, 89, 112, 116, 116, 118, 150, 150, 157, 170, 175, 175, 179, 196, 226, 255, 255, 263, 264, 264, 272, 296, 296, 304, 312, 312, 312, 318, 331, 364, 382, 407, 407, 414, 425, 425, 437]}}, "density_of_states": {"bin_width_cm-1": 25, "percent_of_modes": [2, 10, 9, 4, 9, 2, 11, 3, 3, 1, 12, 4, 10, 2, 2, 2, 10, 2], "percent_imaginary": 1.2}, "mean_frequency_cm-1": null, "zero_point_energy_meV_per_atom": null, "vibrational_entropy_J_per_K_mol_atoms": null, "isochoric_heat_capacity_J_per_K_mol_atoms": null}, "structure": {"cell": {"a": 5.912, "c": 5.423}, "sites": [["Ag", "2e", 0.5, 0, 0], ["Ni", "1b", 0.5, 0.5, 0.5], ["V", "1d", 0.5, 0.5, 0], ["S", "4n", 0.2902, 0.2902, 0.2521]], "relaxed_in": "r²SCAN", "starting_structure": "a calculated one from the Open Quantum Materials Database"}, "ground_state": {"method": "r²SCAN", "program": "our DFT code", "energy_above_hull_meV_per_atom": 26, "magnetic_order": "antiferromagnetic"}, "notes_on_the_results": {"notes": ["With so small a gap the electrons are smeared by 0.15 eV, as a metal's are, which can put some of them across it.", "The band gap in r²SCAN is too small for Born charges, so the LO–TO splitting is left out near Γ, and the top of each band of modes may be too low. So may the highest frequency, and any gap between the bands may be too wide or not be real.", "There are imaginary modes at 3 of the 4 wavevectors that were calculated. The lowest calculated mode is 45i cm⁻¹ at q = (0, 0, 1/2). It has 72% of its kinetic energy on Ag and 28% on S. Ag moves furthest. So the crystal would distort at 0 K, unless zero-point motion prevents it. Heat can make such a structure stable, which harmonic phonons can't show.", "At Γ the optical modes are at 19i, 30 (×2), 38, 59 (×2), 66, 88, 95 (×2), 109, 111, 126 (×2), 144, 163 (×2), 165 (×2), 174, 184, 220, 226, 253 (×2), 263, 266 (×2), 271, 297 (×2), 308, 313 (×2), 319, 319, 327, 363, 382, 410 (×2), 410, 422 (×2) and 433 cm⁻¹.", "On the zone's boundary, where a wave doubles the cell, the lowest mode at each point is 45i cm⁻¹ at q = (0, 0, 1/2), 22i cm⁻¹ at q = (1/2, 0, 0) and 22 cm⁻¹ at q = (1/4, 1/4, 1/4).", "The sums over the modes don't count as values, since they need every mode to be real. With every imaginary mode, which is 1.2% of all, taken as a real one of the same size, the sums over the zone give a mean frequency of 210 cm⁻¹, a zero-point energy of 39.1 meV per atom, and at 298 K an entropy of 32.9 and a heat capacity of 22.4 J/(K·mol of atoms). The lowest gap in the spectrum runs from 226 to 252 cm⁻¹.", "The forces are those of its calculated antiferromagnetic order at 0 K.", "The dispersion's lines are in the reciprocal axes of the conventional cell, and run from Γ up to the wave that doubles the cell in which modes are counted, so each point also has the modes that are folded onto it. A point with * is interpolated, which is least sure for the lowest branches, and can make a real mode imaginary. Without the LO–TO splitting, its longitudinal modes may be too low at ζ = 0, and any interpolated point is less sure.", "The remaining notes are on the crystal's structure and ground state.", "In its magnetic order, a distortion shifts atoms by up to 0.05 Å, which is averaged out in the structure that is given."]}, "run_times": {"this_property": ["Our DFT code, r²SCAN single point, 69 runs (spin-polarised): from 49 s (32 atoms, 64 k-points) to 5.0 min (64 atoms, 32 k-points) on 16 vCPUs (AMD EPYC), summing to 3.4 h.", "phonopy, phonon spectrum and thermal properties from given force constants (16 atoms): 2 s on 4 vCPUs (Intel Xeon).", "phonopy, phonon density of states from given force constants (16 atoms): 1 s on 4 vCPUs (Intel Xeon).", "phonopy, phonon dispersion from given force constants (16 atoms): 1 s on 4 vCPUs (Intel Xeon).", "Together these used 55 vCPU-hours."]}}